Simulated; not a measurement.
{"formula": "CsRb3K4Br8", "space_group": "R-3m", "property": "spin–orbit splittings at the band edges", "method": {"name": "r²SCAN with spin–orbit coupling", "program": "dft", "known_error": "In our tests on 11 semiconductors with no atom heavier than tellurium, r²SCAN's split-off energies were typically 5% under the measured ones (in Carrier and Wei, arXiv:cond-mat/0403409), while its gaps are usually too narrow, and its spin splittings have had only one test against measurement (Sakano et al., arXiv:1205.3005)."}, "notes": ["The bands, and so the gap, were made self-consistent with spin–orbit coupling, with no atom moved.", "The crystal has an inversion, which with time reversal keeps every level twofold, so no band's spins are split.", "The remaining notes are on the crystal's structure and ground state.", "The gap of a halide in r²SCAN+rVV10 is typically 25 to 35% too narrow, by our tests."], "caution": "Some of these results are doubtful; see the notes after them.", "values": {"r²SCAN_gap_without_the_coupling_eV": 5.0, "r²SCAN_gap_with_the_coupling_eV": 4.85, "valence_top_at": "Γ", "conduction_bottom_at": "Γ", "valence_spin_splitting_meV": 0, "valence_spin_splitting_coefficient_α_eV_Å": 0, "conduction_spin_splitting_meV": 0, "conduction_spin_splitting_coefficient_α_eV_Å": 0}, "structure": {"cell": {"a": 9.514, "c": 23.474}, "sites": [["Cs", "3a", 0, 0, 0], ["Rb", "9e", 0.5, 0, 0], ["K", "3b", 0, 0, 0.5], ["K", "9d", 0.5, 0, 0.5], ["Br", "6c", 0, 0, 0.2458], ["Br", "18h", 0.1631, 0.8369, 0.5772]], "relaxed_in": "r²SCAN+rVV10", "starting_structure": "a calculated one from the Alexandria database"}, "ground_state": {"method": "r²SCAN+rVV10", "program": "dft", "energy_above_hull_meV_per_atom": 14, "magnetic_order": "none"}, "notes_on_the_results": {"notes": ["Without the coupling, the valence edge at Γ has three levels within 15 meV. With it, the second pair of levels there lies 9.9 meV lower than the first, and the third 210 meV lower. The closest fit to one threefold level has a split-off energy of 205 meV. That doesn't count as a value, since without the coupling another level lies only 180 meV beyond them, and may be among those pairs.", "Without the coupling, the conduction edge isn't a threefold level that lies clear of the other bands, so it gets no split-off energy."]}, "run_times": {"this_property": ["r²SCAN single point, 2 runs (16 atoms): 9 s (16 k-points) and 16 s (4×4×4 k-mesh) on 4 vCPUs (AMD EPYC).", "r²SCAN single point with band energies (16 atoms, 16 k-points, bands at 26 k-points): 11 s on 16 vCPUs (AMD EPYC).", "r²SCAN single point with band energies (16 atoms, 16 k-points, bands at 3 k-points): 15 s on 4 vCPUs (Intel Xeon).", "r²SCAN+SOC single point with band energies (16 atoms, 16 k-points, with a search for the band edges over many further k-points): 10 s on 16 vCPUs (AMD EPYC).", "Together these used 8.3 vCPU-minutes."]}}